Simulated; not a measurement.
{"formula": "Y3Sb2As", "space_group": "P-3m1", "property": "electric field gradients and quadrupole couplings", "method": {"name": "r²SCAN+rVV10", "program": "dft", "known_error": "In our tests on 74 crystals, 83 quadrupole couplings of various elements lay typically 10% from the measured ones, and within 25% four times in five, though small ones can be far off."}, "notes": ["The gradients are for atoms at rest. Vzz is the tensor's principal value of largest size. A coupling is the size of eQVzz/h, for the isotope's tabulated quadrupole moment Q (Stone, IAEA, INDC(NDS)-0833, 2021). A site's number counts its element's sites in the structure's order.", "Spin–orbit coupling is left out, which can move the gradients at and beside Sb. In our tests it moved some heavy elements' by next to nothing, and Bi's in Bi₂Se₃ by over half."], "caution": "Some of these results are doubtful; see the notes after them.", "values": {"sites": {"Y1": {"Vzz_1e21_V_per_m2": -0.15, "asymmetry": 0.0}, "Y2": {"Vzz_1e21_V_per_m2": 0.21, "asymmetry": 0.0}, "Sb": {"Vzz_1e21_V_per_m2": 0.04, "asymmetry": 0.0, "isotope": "121Sb", "quadrupole_coupling_size_MHz": 0.557, "highest_NQR_line_MHz": 0.167}, "As": {"Vzz_1e21_V_per_m2": -1.19, "asymmetry": 0.0, "Vzz_axis": "along c", "isotope": "75As", "quadrupole_coupling_size_MHz": 8.96, "highest_NQR_line_MHz": 4.48}}}, "structure": {"cell": {"a": 4.267, "c": 10.558}, "sites": [["Y", "1a", 0, 0, 0], ["Y", "2d", "1/3", "2/3", 0.3475], ["Sb", "2d", "1/3", "2/3", 0.8272], ["As", "1b", 0, 0, 0.5]], "relaxed_in": "r²SCAN+rVV10", "starting_structure": "a calculated one from the Open Quantum Materials Database"}, "ground_state": {"method": "r²SCAN+rVV10", "program": "dft", "energy_above_hull_meV_per_atom": 19, "magnetic_order": "none"}, "notes_on_the_results": {"notes": ["By Löwdin's projections, As's p orbital along the axis of Vzz holds 1.37 electrons, and the two across it 1.36 each on average. These counts move charge from anions to cations, so they compare only between sites with like neighbours, and to about 0.03 electron. In our tests an imbalance of under 0.2 electron followed the gradient poorly.", "At Y1, Y2 and Sb, a coarser mesh of k-points may change the gradient by up to a quarter, or by 0.04 × 10²¹ V/m² where it is small."]}, "run_times": {"this_property": ["r²SCAN+rVV10 single point with electric field gradients, 2 runs (6 atoms): 7 s (1,125 k-points) and 8 s (2,888 k-points) on 16 vCPUs (AMD EPYC).", "r²SCAN+rVV10 single point (6 atoms, 576 k-points): 21 s on 4 vCPUs (AMD EPYC).", "Together these used 5.4 vCPU-minutes."]}}